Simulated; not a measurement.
{"formula": "Mg3Pd4Ga", "space_group": "I4/mmm", "property": "electric field gradients and quadrupole couplings", "method": {"name": "r²SCAN", "program": "our DFT code", "known_error": "In our tests on 74 crystals, 83 quadrupole couplings of various elements lay typically 10% from the measured ones, and within 25% four times in five, though small ones can be far off."}, "notes": ["The gradients are for atoms at rest. Vzz is the tensor's principal value of largest size. A coupling is the size of eQVzz/h, for the isotope's tabulated quadrupole moment Q (Stone, IAEA, INDC(NDS)-0833, 2021). A site's number counts its element's sites in the structure's order.", "The gradient at Pd is what is left of large parts that cancel. In our repeats of gradients over 0.3 × 10²¹ V/m² that passed our other checks, our DFT code's and VASP's sizes differed by over a quarter at 3 of 36 sites of Pd and 12 of 55 of Pt."], "caution": "Some of these results are doubtful; see the notes after them.", "structure": {"cell": {"a": 4.32, "c": 13.125}, "sites": [["Mg", "2a", 0, 0, 0], ["Mg", "4e", 0, 0, 0.2501], ["Pd", "8g", 0, 0.5, 0.1198], ["Ga", "2b", 0, 0, 0.5]], "relaxed_in": "r²SCAN", "starting_structure": "a calculated one from the Alexandria database"}, "values": {"sites": {"Mg1": {"Vzz_1e21_V_per_m2": -0.56, "asymmetry": 0.0, "isotope": "25Mg", "quadrupole_coupling_size_MHz": 2.67, "highest_NQR_line_MHz": 0.802}, "Mg2": {"Vzz_1e21_V_per_m2": -0.15, "asymmetry": 0.0, "isotope": "25Mg", "quadrupole_coupling_size_MHz": 0.707, "highest_NQR_line_MHz": 0.212}, "Pd": {"Vzz_1e21_V_per_m2": 2.0, "asymmetry": 0.61, "isotope": "105Pd", "quadrupole_coupling_size_MHz": 32.0, "highest_NQR_line_MHz": 9.01}, "Ga": {"Vzz_1e21_V_per_m2": -0.28, "asymmetry": 0.0, "Vzz_axis": "along c", "isotope": "69Ga", "quadrupole_coupling_size_MHz": 1.16, "highest_NQR_line_MHz": 0.581}}}, "ground_state": {"method": "r²SCAN", "program": "our DFT code", "energy_above_hull_meV_per_atom": 1, "magnetic_order": "none"}, "notes_on_the_results": {"notes": ["At Ga, a coarser mesh of k-points changes the gradient by 6%.", "By Löwdin's projections, Ga's p orbital along the axis of Vzz holds 0.94 electrons, and the two across it 0.90 each on average. These counts move charge from anions to cations, so they compare only between sites with like neighbours, and to about 0.03 electron. In our tests an imbalance of under 0.2 electron followed the gradient poorly.", "At Mg1, Mg2 and Pd, a coarser mesh of k-points may change the gradient by up to a quarter, or by 0.04 × 10²¹ V/m² where it is small."]}, "run_times": {"this_property": ["Our DFT code, r²SCAN single point with electric field gradients (8 atoms, 3,200 k-points): 12 s on 16 vCPUs (AMD EPYC).", "Our DFT code, r²SCAN single point with electric field gradients (8 atoms, 1,728 k-points): 24 s on 4 vCPUs (AMD EPYC).", "Our DFT code, r²SCAN single point (8 atoms, 800 k-points): 18 s on 4 vCPUs (AMD EPYC).", "Together these used 6.0 vCPU-minutes."]}}